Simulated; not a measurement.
{"property": "XPS core-level shifts at a defect", "host": "4H-SiC", "formula": "SiC", "space_group": "P6_3mc", "defect": "an interstitial W", "symbol": "W_i(0)", "charge": 0, "series": ["Core-level shifts of the host's atoms around an interstitial guest in 4H-SiC"], "method": "Every value is calculated by DFT, and not measured, in the plane-wave PAW program VASP 6.6.1. The cell has 160 sites, on a lattice from r²SCAN in our DFT code, with one mean-value k-point, a cutoff of 410 eV and the PAW files C, Si_GW and W_sv. The start is the lowest state of this charge in an earlier search of many sites, shapes and spins, in r²SCAN and HSE06. Its relaxation is in the meta-GGA r²SCAN, as a closed shell. That state's bonds, charges and core levels are used to choose at most three atoms, within 5.5 Å of the defect. On that structure, r²SCAN, the screened hybrid HSE06 and the GGA PBEsol give each one's binding energy as the difference of two total energies (ΔSCF), without and with a whole core hole. Its electron leaves the cell, the valence electrons relax, and the atoms and the other core electrons are held. The hole has no spin, and there is no spin–orbit coupling. Such an energy holds a constant of the PAW file, so only its shift is given, from a reference in the same supercell. Our own code aligns each cell with the perfect one by its far atoms' core levels, and takes out the potential of a charged defect's images, as Kumagai and Oba's point charges (Phys. Rev. B 89, 195205) in the crystal's calculated static permittivity. Bader charges are from critic2, with the smooth valence density summed in the whole density's basins, so they can differ from all-electron ones. The warm-ups start from neutral atoms' density, which in a charged cell draws a harmless warning from VASP's mixer (BRMIX).", "definitions": "A positive shift is to a higher binding energy. It's that between two peaks of one sample, with one Fermi level, in the limit of few defects. A defect that moves the Fermi level also moves all the peaks together, which isn't counted. A charged defect's own potential is counted, with no screening by free carriers or by a nearby defect of the other sign. The initial-state part is from the Kohn–Sham core level in the ground state, and the screening part is the rest, which is negative where the electrons screen the hole better than at the reference. The final state is the one that an SCF with a closed shell reached, and there are no satellites, widths or intensities. Few atoms lie beside a dilute defect, so a shift doesn't show that its peak could be seen. A small v is a vacancy.", "lab_check": "This method missed its lab check, whose mark was a mean miss of 25%. On 36 shifts of a host's atom with one or two known bonds changed, r²SCAN's mean miss was 0.63 eV, or 56% of the measured shifts' mean size (59% in HSE06 and 52% in PBEsol). Of the 34 that were measured at 0.3 eV or more, it gave 33 the right sign and 1 almost no shift, but it gave the smaller shift of Si–H in silicon the wrong sign. All are lines of O, C, Si, Ge or As, so no metal's line was checked, and none was measured at a lone defect in a bulk crystal. They are of the same bond at a surface, at an interface or in a film, where its strain, screening and charge differ. Our shift was too large in 13 of the 14 where our defect was charged (mostly O–H), and too small in 15 of the 22 where it was neutral. On 6 shifts between two forms of a guest, mostly in heavily doped or implanted samples, r²SCAN's mean miss was 2.55 eV (89%), with every sign right. Most of that miss is from two shifts in SiO₂ between forms of opposite charge, which it made about 2.5 times too large.", "known_error": "In our tests in r²SCAN, a cell about twice as large moved 35 shifts at 16 charged defects by a mean 0.02 eV (1.5% of their mean size) and at most 0.08, and 12 shifts at 6 neutral ones by a mean 0.04 eV (6%) and at most 0.15, at a deep defect in silicon. A cutoff of 600 eV with harder PAW files for the light elements moved 20 shifts by a mean 0.01 eV (0.7%). Like atoms' core levels in the perfect cells differ by up to 0.04 eV, and mostly by under 0.01, so a shift of under 0.1 eV means little. Searching 47 defects again, with three times the random moves, found a state that was over 0.1 eV lower at 5 of their 154 stable charges (3%), all in oxides.", "notes": ["A list of an atom's neighbours stops at twelve or fourteen, and may skip mere contacts, so more atoms can lie within its range of lengths.", "W's own line isn't given, as this defect is the reference for W's other forms in this crystal.", "In our tests on a few gas molecules, the frozen core of this PAW file for Si made Si 2p shifts about 10% larger than all-electron ΔSCF's in PySCF with bonds to F or Cl, and about 20% with bonds to O."], "lines": [{"line": "C 1s", "atom": "C8", "which": "the C whose bonds the defect changes most, or one of several such, which is on or near a site of its own, 2.3 Å from the nearest part of the defect", "neighbours_in_r²SCAN": "4 Si at 1.87 to 2.02 Å and 1 W at 2.33 Å", "Bader_charge_in_r²SCAN_e": -2.54, "against": "the line of C on the same kind of site in the perfect crystal", "shift_eV": {"r²SCAN": 0.42, "HSE06": 0.46, "PBEsol": 0.46}, "shift_from_the_mean_line_of_all_its_sites_eV": {"r²SCAN": 0.45, "HSE06": 0.48, "PBEsol": 0.49}, "agreement_between_methods": "The three methods agree on the sign. They span 0.04 eV, or 9% of their mean size.", "parts_in_r²SCAN_eV": {"initial_state": 0.67, "screening": -0.25}, "alignment_and_images_included_in_r²SCAN_eV": 0.15, "reference_sites_in_r²SCAN": [{"share": 0.5, "neighbours": "4 Si at 1.88 to 1.90 Å", "Bader_charge_e": -2.73, "shift_from_the_mean_eV": -0.03}, {"is_this_atom's": true, "share": 0.5, "neighbours": "4 Si at 1.89 Å", "Bader_charge_e": -2.73, "shift_from_the_mean_eV": 0.03}]}, {"line": "Si 2p", "atom": "Si6", "which": "the Si whose bonds the defect changes most, or one of several such, which is on or near a site of its own, 2.2 Å from the nearest part of the defect", "neighbours_in_r²SCAN": "4 C at 1.78 to 2.02 Å and 1 W at 2.24 Å", "Bader_charge_in_r²SCAN_e": 2.6, "against": "the line of Si on the same kind of site in the perfect crystal", "shift_eV": {"r²SCAN": 0.06, "HSE06": 0.11, "PBEsol": 0.08}, "shift_from_the_mean_line_of_all_its_sites_eV": {"r²SCAN": 0.08, "HSE06": 0.13, "PBEsol": 0.1}, "agreement_between_methods": "The three methods don't settle the sign, as at least one is within 0.1 eV of zero. They span 0.05 eV.", "parts_in_r²SCAN_eV": {"initial_state": 0.31, "screening": -0.25}, "alignment_and_images_included_in_r²SCAN_eV": 0.15, "reference_sites_in_r²SCAN": [{"share": 0.5, "neighbours": "4 C at 1.88 to 1.89 Å", "Bader_charge_e": 2.74, "shift_from_the_mean_eV": -0.02}, {"is_this_atom's": true, "share": 0.5, "neighbours": "4 C at 1.89 to 1.90 Å", "Bader_charge_e": 2.73, "shift_from_the_mean_eV": 0.02}]}, {"line": "Si 2p", "atom": "Si17", "which": "of the Si at and around the defect, the one with the largest negative initial-state shift, which is on or near a site of its own, 4.0 Å from the nearest part of the defect", "neighbours_in_r²SCAN": "4 C at 1.78 to 1.88 Å", "Bader_charge_in_r²SCAN_e": 2.79, "against": "the line of Si on the same kind of site in the perfect crystal", "shift_eV": {"r²SCAN": -0.24, "HSE06": -0.23, "PBEsol": -0.23}, "shift_from_the_mean_line_of_all_its_sites_eV": {"r²SCAN": -0.25, "HSE06": -0.25, "PBEsol": -0.25}, "agreement_between_methods": "The three methods agree on the sign. They span 0.01 eV, or 4% of their mean size.", "parts_in_r²SCAN_eV": {"initial_state": -0.21, "screening": -0.03}, "alignment_and_images_included_in_r²SCAN_eV": 0.15, "reference_sites_in_r²SCAN": [{"is_this_atom's": true, "share": 0.5, "neighbours": "4 C at 1.88 to 1.89 Å", "Bader_charge_e": 2.74, "shift_from_the_mean_eV": -0.02}, {"share": 0.5, "neighbours": "4 C at 1.89 to 1.90 Å", "Bader_charge_e": 2.73, "shift_from_the_mean_eV": 0.02}]}], "structure_in_r²SCAN": {"shape": "One W lies between the sites, with 6 C at 2.21 to 2.33 Å and 6 Si at 2.24 to 2.46 Å.", "largest_force_eV_per_Å": 0.02, "triplet_above_the_closed_shell_at_this_structure_and_k_point_eV": 1.36, "nearest_and_most_shifted_atoms": {"columns": "atom, x, y and z (Å from the defect's middle), Bader charge (e), and initial-state shift (eV; C 1s and Si 2p) from its own site in the perfect crystal, or for one of the defect's own atoms from its reference", "rows": ["W1 0.000 0.000 0.000 +0.04 –", "C2 0.014 1.954 1.024 -2.67 +0.25", "C3 1.698 -0.965 1.028 -2.67 +0.27", "C4 -1.690 -0.982 1.029 -2.67 +0.25", "Si5 -1.771 -1.026 -0.901 +2.61 +0.29", "Si6 1.777 -1.013 -0.906 +2.60 +0.31", "Si7 0.010 2.046 -0.906 +2.61 +0.30", "C8 -1.562 0.904 -1.466 -2.54 +0.67", "C9 0.001 -1.804 -1.468 -2.54 +0.67", "C10 1.568 0.906 -1.470 -2.56 +0.67", "Si11 -1.557 0.902 1.655 +2.60 +0.18", "Si12 0.004 -1.802 1.657 +2.61 +0.18", "Si13 1.569 0.908 1.660 +2.62 +0.18", "Si14 -3.093 1.785 -0.849 +2.73 -0.07", "Si15 0.001 -3.572 -0.852 +2.73 -0.06", "Si16 3.099 1.790 -0.853 +2.73 -0.03", "Si17 0.005 3.614 1.660 +2.79 -0.21"]}, "primitive_cell_Å": ["3.0779 0.0000 0.0000", "-1.5390 2.6655 0.0000", "0.0000 0.0000 10.0772"], "supercell_matrix": [[0, 4, 0], [2, -1, -1], [-5, -2, 0]], "nearest_image_Å": 12.3}, "run_times": ["r²SCAN relaxation in VASP, with core levels and a triplet's single point (161 atoms): 564 s on 16 vCPUs (AMD EPYC).", "r²SCAN relaxation of the perfect cell in VASP, with core levels and Bader charges (160 atoms): 369 s on 16 vCPUs (AMD EPYC).", "r²SCAN single point in VASP, and its Bader charges in critic2, 2 runs (160 to 161 atoms): 183 to 228 s each on 16 vCPUs (AMD EPYC, Intel Xeon).", "r²SCAN single points without a core hole and with each, in VASP, from a semilocal warm-up, 3 runs (160 to 161 atoms): 379 to 752 s each on 16 vCPUs (AMD EPYC).", "HSE06 single point without a core hole, in VASP, from a semilocal warm-up, 2 runs (160 to 161 atoms): 408 to 651 s each on 16 vCPUs (AMD EPYC).", "HSE06 single point with a core hole, in VASP, from a semilocal warm-up, 7 runs (160 to 161 atoms): 397 to 755 s each on 16 vCPUs (AMD EPYC, Intel Xeon).", "PBEsol single points without a core hole and with each, in VASP, from a semilocal warm-up, 3 runs (160 to 161 atoms): 191 to 315 s each on 16 vCPUs (AMD EPYC).", "PBEsol single point without a core hole, in VASP, from a semilocal warm-up (160 atoms): 72 s on 16 vCPUs (AMD EPYC)."]}